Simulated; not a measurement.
{"formula": "CsMg3ZnAs3", "space_group": "Pmm2", "property": "electric field gradients and quadrupole couplings", "method": {"name": "r²SCAN+rVV10", "program": "dft", "known_error": "In our tests on 74 crystals, 83 quadrupole couplings of various elements lay typically 10% from the measured ones, and within 25% four times in five, though small ones can be far off."}, "notes": ["The gradients are for atoms at rest. Vzz is the tensor's principal value of largest size. A coupling is the size of eQVzz/h, for the isotope's tabulated quadrupole moment Q (Stone, IAEA, INDC(NDS)-0833, 2021). A site's number counts its element's sites in the structure's order.", "The remaining notes are on the crystal's structure and ground state.", "The gap in r²SCAN+rVV10 is typically 20 to 30% too narrow, by our tests."], "caution": "Some of these results are doubtful; see the notes after them.", "values": {"sites": {"Cs": {"Vzz_1e21_V_per_m2": -1.79, "asymmetry": 0.58, "isotope": "133Cs", "quadrupole_coupling_size_MHz": 0.148, "highest_NQR_line_MHz": 0.031}, "Mg1": {"Vzz_1e21_V_per_m2": -1.97, "asymmetry": 0.24, "isotope": "25Mg", "quadrupole_coupling_size_MHz": 9.49, "highest_NQR_line_MHz": 2.82}, "Mg2": {"Vzz_1e21_V_per_m2": -2.04, "asymmetry": 0.29, "isotope": "25Mg", "quadrupole_coupling_size_MHz": 9.8, "highest_NQR_line_MHz": 2.89}, "Mg3": {"Vzz_1e21_V_per_m2": -1.26, "asymmetry": 0.53, "isotope": "25Mg", "quadrupole_coupling_size_MHz": 6.08, "highest_NQR_line_MHz": 1.74}, "Zn": {"Vzz_1e21_V_per_m2": -7.57, "asymmetry": 0.22, "isotope": "67Zn", "quadrupole_coupling_size_MHz": 22.3, "highest_NQR_line_MHz": 6.64}, "As1": {"Vzz_1e21_V_per_m2": -5.32, "asymmetry": 0.88, "Vzz_axis": "along a", "isotope": "75As", "quadrupole_coupling_size_MHz": 40.0, "highest_NQR_line_MHz": 22.5}, "As2": {"Vzz_1e21_V_per_m2": -1.76, "asymmetry": 0.12, "Vzz_axis": "along a", "isotope": "75As", "quadrupole_coupling_size_MHz": 13.3, "highest_NQR_line_MHz": 6.64}, "As3": {"Vzz_1e21_V_per_m2": 10.9, "asymmetry": 0.64, "Vzz_axis": "along a", "isotope": "75As", "quadrupole_coupling_size_MHz": 81.6, "highest_NQR_line_MHz": 43.5}}}, "structure": {"cell": {"a": 4.307, "b": 4.444, "c": 10.658}, "sites": [["Cs", "1a", 0, 0, 0], ["Mg", "1b", 0, 0.5, 0.3499], ["Mg", "1c", 0.5, 0, 0.341], ["Mg", "1c", 0.5, 0, 0.6544], ["Zn", "1b", 0, 0.5, 0.6621], ["As", "1a", 0, 0, 0.5022], ["As", "1d", 0.5, 0.5, 0.2159], ["As", "1d", 0.5, 0.5, 0.7822]], "relaxed_in": "r²SCAN+rVV10", "starting_structure": "a calculated one from the Open Quantum Materials Database"}, "ground_state": {"method": "r²SCAN+rVV10", "program": "dft", "energy_above_hull_meV_per_atom": 6, "magnetic_order": "none"}, "notes_on_the_results": {"notes": ["By Löwdin's projections, As1's p orbital along the axis of Vzz holds 1.70 electrons, and the two across it 1.65 each on average; As2's p orbital along the axis of Vzz holds 1.57 electrons, and the two across it 1.56 each on average; As3's p orbital along the axis of Vzz holds 1.42 electrons, and the two across it 1.56 each on average. These counts move charge from anions to cations, so they compare only between sites with like neighbours, and to about 0.03 electron. In our tests an imbalance of under 0.2 electron followed the gradient poorly.", "Where the asymmetry is near 1, Vzz's sign and axis say little."]}, "run_times": {"this_property": ["r²SCAN+rVV10 single point with electric field gradients (8 atoms, 196 k-points): 34 s on 4 vCPUs (Intel Xeon).", "r²SCAN+rVV10 single point (8 atoms, 196 k-points): 53 s on 4 vCPUs (Intel Xeon).", "Together these used 5.8 vCPU-minutes."]}}